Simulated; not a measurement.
{"formula": "Na2InVBr6", "space_group": "P1", "property": "relaxed structure and formation energy", "method": {"name": "r²SCAN+U+rVV10 (U = 1 eV on V)", "program": "dft", "known_error": "On oxides and halides with a U in our tests, it missed measured formation enthalpies by 0.03 eV per atom and volumes by 2% on average. Its competing phases and elements may have used any of our builds. Put on one zero, their energies agreed within 0.13 meV per atom in nine of ten, but about one magnetic run in fifty ended in another state."}, "notes": ["A learned potential took the relaxation's first steps, and DFT finished it. No distortion of lower symmetry was looked for, except any that an order of spins or orbitals brings, so the crystal may be unstable against one.", "The hull is built from a list of measured and predicted phases of these elements, in the same method. Most of those were relaxed by a learned potential and then loosely by DFT, which in a few left the potential's cell as it was.", "The energies of the metals with a U, and of O₂, F₂ and Cl₂, each have a shift that is fitted to measured formation enthalpies.", "A label such as Na1 counts that element's sites, in the structure's order.", "The formation energy is relative to bcc Na, fcc In, V's fitted energy and solid Br₂.", "Our list of phases has no other structure of this formula, so none was compared.", "Its gap is called direct or indirect in the zone of the magnetic cell, which is twice as large as the crystal's primitive cell and folds its bands.", "In our tests on five chlorides and bromides, the gap in r²SCAN with a U was up to 1.5 eV too narrow.", "r²SCAN+U+rVV10 can choose the wrong magnetic order, or give one to a crystal that really has none.", "With a U, an order of the d orbitals can distort a crystal far more than it really does."], "caution": "Some of these results are doubtful; see the notes after them.", "values": {"formation_energy_eV_per_atom": -1.234, "energy_above_hull_meV_per_atom": 125, "band_gap_eV": 0.47, "gap_is_direct": true, "least_direct_gap_eV": 0.47, "density_g_per_cm3": 3.9, "volume_Å3_per_atom": 29.46, "magnetic_order": "antiferromagnetic", "kind_of_order_is_decided_in_this_method": false, "net_moment_μB_per_formula_unit": 0.0, "dimensions_of_bonding": 3, "is_polar": true, "nearest_neighbours_Å": {"V–Br": 2.55, "Na–Br": 2.88, "In–Br": 3.05}, "neighbours": {"Na1": "6 Br at 2.88 to 2.96 Å [NaBr₆ octahedron, angles 75 to 97°]", "Na2": "6 Br at 2.89 to 3.02 Å [NaBr₆ octahedron, angles 72 to 100°]", "In": "6 Br at 3.05 to 3.35 Å [InBr₆ octahedron, uneven bonds, angles 81 to 102°]", "V": "6 Br (1 at 2.55, 4 at 2.57 and 1 at 2.59 Å) [VBr₆ octahedron, angles 86 to 94°]", "Br1, Br2, Br3, Br4, Br5 and Br6": "1 V at 2.55 to 2.59 Å, 2 Na at 2.88 to 3.02 Å and 1 In at 3.05 to 3.35 Å"}, "shortest_distances_of_other_pairs_Å": {"Na–In": 3.7, "Na–V": 3.78}, "lowest_mixture_of_other_formulas": [{"formula": "NaBr", "space_group": "Fm-3m", "share_of_atoms": 0.4, "formation_energy_eV_per_atom": -1.8, "structure_is_from": "the Materials Project"}, {"formula": "VBr2", "space_group": "P-3m1", "share_of_atoms": 0.3, "formation_energy_eV_per_atom": -1.209, "structure_is_from": "the Materials Project"}, {"formula": "InBr3", "space_group": "C2/m", "share_of_atoms": 0.167, "formation_energy_eV_per_atom": -1.007, "structure_is_from": "the Materials Project"}, {"formula": "In7Br9", "space_group": "Pa-3", "share_of_atoms": 0.133, "formation_energy_eV_per_atom": -0.812, "structure_is_from": "the Materials Project"}], "energy_above_that_mixture_meV_per_atom": 125}, "structure": {"cell": {"a": 7.168, "b": 7.198, "c": 7.751, "alpha": 62.6, "beta": 62.89, "gamma": 60.27}, "sites": [["Na", "1a", 0, 0, 0], ["Na", "1a", 0.4771, 0.4787, 0.5643], ["In", "1a", 0.1874, 0.1848, 0.4372], ["V", "1a", 0.6706, 0.6695, 0.9901], ["Br", "1a", 0.0389, 0.7427, 0.773], ["Br", "1a", 0.2928, 0.6145, 0.2271], ["Br", "1a", 0.4492, 0.0335, 0.7699], ["Br", "1a", 0.6176, 0.8604, 0.2278], ["Br", "1a", 0.7513, 0.4462, 0.7672], ["Br", "1a", 0.858, 0.2925, 0.229]], "relaxed_in": "r²SCAN+U+rVV10 (U = 1 eV on V)", "before_relaxation": {"source": "a calculated one from the Alexandria database", "space_group": "R3", "cell": {"a": 7.361, "c": 19.952}, "sites": [["Na", "3a", 0, 0, 0], ["Na", "3a", 0, 0, 0.4816], ["In", "3a", 0, 0, 0.1916], ["V", "3a", 0, 0, 0.6763], ["Br", "9b", 0.0111, 0.2958, 0.7478], ["Br", "9b", 0.0136, 0.7277, 0.5973]]}}, "notes_on_the_results": {"notes": ["The crystal's structure is within 0.1 Å of space group R3.", "The crystal's relaxation began in space group R3 with 10 atoms in the primitive cell, and didn't keep that symmetry.", "Through its 6 Br, Na1 shares a face with 1 In, edges with 3 V, and corners with 6 Na (Na–Br–Na 118 to 142°) and 3 In. Through its 6 Br, Na2 shares a face with 1 V, edges with 3 In, and corners with 6 Na (Na–Br–Na 118 to 142°) and 3 V. Through its 6 Br, In shares a face with 1 Na, edges with 3 Na, and corners with 3 Na and 6 V. Through its 6 Br, V shares a face with 1 Na, edges with 3 Na, and corners with 3 Na and 6 In.", "The magnetic order is undecided, since the lowest states are too close to rank with confidence. The spins lie 7.2 Å or more apart and hardly couple, so they would be paramagnetic at all but the lowest temperatures.", "The gap depends on the order: in r²SCAN+U+rVV10 and on the same k-points, another state, with a net moment of 2.0 μB per formula unit, has a gap that is 0.06 eV narrower.", "Occupations of the d shells' natural orbitals, out of 1 for each spin, with U = 1 eV on V: V, majority 0.99 × 2, 0.33, 0.29, 0.18 and minority 0.23, 0.22, 0.08, 0.06 × 2.", "The electrons with a U may settle in several states, and this is the lowest that a search found in this cell. The orbitals with a U have less symmetry than the starting structure, and the atoms were free to follow."]}, "run_times": {"relaxation_and_ground_state": ["The learned potential PET-OMat, first guess at the structure, which DFT may not use (10 atoms): 12 s on 4 vCPUs (Intel Xeon).", "r²SCAN+U+rVV10 single point (10 atoms, 50 k-points, spin-polarised): 2.0 min on 4 vCPUs (Intel Xeon).", "r²SCAN+U+rVV10 search for the lowest filling of the orbitals, 3 runs (spin-polarised, light settings): from 75 s (20 atoms, 4 k-points) to 8.0 min (10 atoms, 12 k-points) on 4 vCPUs (Intel Xeon), summing to 14 min.", "r²SCAN+U+rVV10 single point, 4 runs (10 atoms): from 36 s (4×4×4 k-mesh, light settings) to 92 s (50 k-points, spin-polarised) on 4 vCPUs (Intel Xeon), summing to 4.5 min.", "r²SCAN+U+rVV10 single point, 14 runs (spin-polarised): from 16 s (10 atoms, 4×4×4 k-mesh, light settings) to 2.4 min (10 atoms, 192 k-points) on 16 vCPUs (Intel Xeon), summing to 9.3 min.", "r²SCAN+U+rVV10 relaxation, 5 runs (10 atoms, spin-polarised): from 31 s (4×4×4 k-mesh, 2 steps) to 77 s (4×4×4 k-mesh, 7 steps) on 16 vCPUs (Intel Xeon), summing to 4.2 min.", "r²SCAN+U+rVV10 single point with band energies, 3 runs (20 atoms, 72 k-points, spin-polarised): from 67 s (bands at 15 k-points) to 2.2 min (bands at 100 k-points) on 16 vCPUs (Intel Xeon), summing to 4.8 min.", "Together these used 6.2 vCPU-hours."]}}